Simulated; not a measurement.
{"material": "YPd2In", "space_group": "Fm-3m (225)", "method": "Plane-wave PAW DFT in our DFT code, on a perfect, fully ordered crystal, which may really be disordered, or stable only at another pressure or temperature. The main method, r²SCAN, relaxed it at 0 K within its space group, and searched its primitive cell for a lower electronic or magnetic state. Its Fermi surface is in r²SCAN, PBEsol, LAK (the meta-GGA of Lebeda, Aschebrock and Kümmel), HSE06 and r²SCAN with spin–orbit coupling, all from that structure and any moments, with no further search. Spin–orbit coupling is left out unless it's named. The interpolated bands were cut into sheets at a row of energies, for a thermal mean at 295 K, and Chambers's formula was summed over the electrons' semiclassical orbits on them, without magnetic breakdown. Except in any section on phonons, the scattering isn't calculated. Every state is assumed to have either the same mean free path λ or the same relaxation time, whose size then cancels from the weak-field Hall coefficient.", "definitions": "The Hall tensor R is that of E = (R B) × J, and is negative for electrons. Its mean is a third of its trace. The Hall density is 1/|eR|, from that mean, and counts the carriers only for a single round pocket. ρλ is the resistivity times an equal path, and its mean is that of the mean conductivity. The Hall mobility is the size of the mean R over the mean resistivity, so in an anisotropic metal it mixes directions. It's left out where the anisotropy is extreme, or puts it above the mobility for every choice of axes. The ballistic conductance is per area of the named plane. x lies along a, y in the plane of a and b, and z at right angles to both.", "tests": "Our tests, as shares of a Hall tensor's largest component (or of 0.5e-10 m³/C, if that is more), for assumed scattering: in the main method, finer meshes and sheets moved about 4,000 metals' tensors at 0 K by a median 0.3%, about one in 100 by over 10%, and the worst by 56%. Our own sum over the triangles stands in for the orbits where the usual sheets failed, where ρλ differs over tenfold between directions, or where the tensors at 0 and 295 K lie very far apart. In PBEsol, VASP with BoltzTraP2 repeated 131 cells of up to 8 atoms within a median 2.5% for equal paths and 5% for equal times, though a tenth were over about 20% off, and the worst 73%. The finer settings moved the mean transverse magnetoresistance at 100 T nm by a median 0.3% of itself and up to 20%, where it's over 0.001%. HSE06's k-mesh is twice as coarse as the others', and neither it nor the phonons' meshes were tested.", "lab_check": "Our Hall coefficients missed their lab check, which was fixed beforehand for equal paths. In 15 nonmagnetic compounds at room temperature, two of them silicides and none an aluminide, the main method's differed from the measured ones by a median 59%, with one sign wrong, and 5 of 14 elements' signs were wrong too. For equal times the compounds' differed by 57%, with no sign wrong. With the phonons' own scattering they differed by 39%, with no sign wrong, in the 14 that gave a value. Most of the measurements are of films or were read off figures, and three doubtful ones were left out. Other studies of three of our worst misses, which we looked for only afterwards, differ from those used by up to tenfold and lie nearer to ours, so these figures may overstate our errors up to twofold.", "series": ["Crystals in Fm-3m with 1 In, 2 Pd and 1 X in the primitive cell: Hall coefficients", "Crystals in Fm-3m with 1 In, 1 Y and 2 X in the primitive cell: Hall coefficients", "Crystals in Fm-3m with 2 Pd, 1 Y and 1 X in the primitive cell: Hall coefficients"], "doubts": ["Some of these results are doubtful; see the notes after them."], "with_the_phonons'_scattering": {"method": "The linearised Boltzmann equation was solved at 295 K, at each functional's own 0 K lattice and without spin–orbit coupling, with harmonic phonons and their couplings from density-functional perturbation theory. It leaves out thermal expansion, anharmonicity, defects and all other scattering. The mean free path is ρλ over the resistivity, averaged over three axes.", "doubts": ["Some of these results are doubtful; see the notes after them."], "by_method": {"r²SCAN": {"Hall_coefficient_1e-10_m3_C": 0.173, "resistivity_uohm_cm": 22.5, "mean_free_path_nm": 4.68, "Hall_mobility_cm2_V_s": 0.77, "cell_lengths_A": [6.752, 6.752, 6.752]}, "RPBE": {"Hall_coefficient_1e-10_m3_C": -0.088, "resistivity_uohm_cm": 21.2, "mean_free_path_nm": 5.06, "Hall_mobility_cm2_V_s": 0.42, "cell_lengths_A": [6.872, 6.872, 6.872]}}, "no_result": {"PBEsol": "Its harmonic phonons have imaginary modes, of up to 0.87i meV, beside which the scattering has no converged value."}, "the_resistivity's_lab_check": "This method missed its lab check. At room temperature the main method differed from the measured phonon-limited resistivities of 10 compounds by a factor of 1.6 on average (7 too low). Studies of one compound can differ by 70%. It differed from 16 less certain values, most of which include defects' resistance, by a factor of 1.9 on average (15 too low).", "notes_on_the_results": {"doubts": ["In r²SCAN and RPBE the program puts the Hall tensor's numerical error at over 5%.", "With the phonons' scattering, the methods disagree on the mean Hall coefficient's sign.", "In r²SCAN the program warned that its phonons hadn't converged with their meshes."]}}, "Hall_coefficient_at_295_K_for_assumed_scattering_1e-10_m3_C": {"r²SCAN": {"equal_mean_free_paths": 0.93, "equal_relaxation_times": -0.001}, "PBEsol": {"equal_mean_free_paths": 0.948, "equal_relaxation_times": -0.027}, "LAK": {"equal_mean_free_paths": 0.952, "equal_relaxation_times": 0.041}, "HSE06": {"equal_mean_free_paths": 0.871, "equal_relaxation_times": -0.06}, "r²SCAN with spin–orbit coupling": {"equal_mean_free_paths": 0.926, "equal_relaxation_times": -0.018}}, "its_mean_for_equal_paths": {"sign": "All 5 methods with a value have it positive, though they share that assumption.", "range_across_methods_1e-10_m3_C": 0.081, "as_percent_of_their_mean_size": 8.8, "equal_times_give_the_opposite_sign_in": ["HSE06"]}, "by_band_in_r²SCAN_for_equal_paths": {"about": "The bands near the Fermi level, upwards in energy, but for those with next to no part. Two that a screw axis sticks together on a face of the zone count as one.", "bands": [{"percent_of_the_conductivity": 4.6, "part_of_the_mean_Hall_coefficient_1e-10_m3_C": 0.384}, {"percent_of_the_conductivity": 52.5, "part_of_the_mean_Hall_coefficient_1e-10_m3_C": 1.37}, {"percent_of_the_conductivity": 43.0, "part_of_the_mean_Hall_coefficient_1e-10_m3_C": -0.822}]}, "magnetoresistance": {"about": "The rise of the resistivity in a field, in % and to no finer than 0.001, for equal paths. It depends only on the field times the path. A mean is over fields and currents along x, y and z. These values have no lab check.", "transverse_mean": {"r²SCAN": {"100 T nm": 1.2, "1000 T nm": 34.0}, "PBEsol": {"100 T nm": 1.3, "1000 T nm": 35.0}, "LAK": {"100 T nm": 1.2, "1000 T nm": 33.0}, "HSE06": {"100 T nm": 1.2, "1000 T nm": 33.0}, "r²SCAN with spin–orbit coupling": {"100 T nm": 1.2, "1000 T nm": 34.0}}, "longitudinal_mean": {"r²SCAN": {"100 T nm": 0.53, "1000 T nm": 12.0}, "PBEsol": {"100 T nm": 0.55, "1000 T nm": 12.0}, "LAK": {"100 T nm": 0.48, "1000 T nm": 11.0}, "HSE06": {"100 T nm": 0.49, "1000 T nm": 12.0}, "r²SCAN with spin–orbit coupling": {"100 T nm": 0.5, "1000 T nm": 12.0}}}, "Fermi_surface": {"r²SCAN": {"rho_lambda_1e-16_ohm_m2": 10.5, "mean_speed_1e5_m_s": 7.48, "ballistic_conductance_1e15_S_m2": {"(001)": 0.671, "(110)": 0.715, "(111)": 0.753}}, "PBEsol": {"rho_lambda_1e-16_ohm_m2": 10.5, "mean_speed_1e5_m_s": 7.08, "ballistic_conductance_1e15_S_m2": {"(001)": 0.67, "(110)": 0.717, "(111)": 0.756}}, "LAK": {"rho_lambda_1e-16_ohm_m2": 10.5, "mean_speed_1e5_m_s": 7.27, "ballistic_conductance_1e15_S_m2": {"(001)": 0.667, "(110)": 0.713, "(111)": 0.754}}, "HSE06": {"rho_lambda_1e-16_ohm_m2": 10.4, "mean_speed_1e5_m_s": 8.55, "ballistic_conductance_1e15_S_m2": {"(001)": 0.68, "(110)": 0.72, "(111)": 0.759}}, "r²SCAN with spin–orbit coupling": {"rho_lambda_1e-16_ohm_m2": 10.6, "mean_speed_1e5_m_s": 7.43, "ballistic_conductance_1e15_S_m2": {"(001)": 0.667, "(110)": 0.712, "(111)": 0.751}}}, "at_0_K": {"Hall_coefficient_1e-10_m3_C": {"r²SCAN": {"equal_mean_free_paths": 0.93, "equal_relaxation_times": 0.001}}, "largest_change_of_a_component_with_finer_meshes_and_sheets_in_r²SCAN": {"equal_mean_free_paths": {"1e-10_m3_C": 0.002, "percent_of_the_largest_component": 0.2}, "equal_relaxation_times": {"1e-10_m3_C": 0.002, "percent_of_the_largest_component": 200.0}}}, "copper_calculated_likewise": {"Hall_coefficient_at_295_K_1e-10_m3_C": {"with_the_phonons'_scattering": {"r²SCAN": -0.399, "PBEsol": -0.389, "RPBE": -0.477}, "equal_mean_free_paths": {"r²SCAN": -0.357, "PBEsol": -0.358, "LAK": -0.35, "HSE06": -0.375}, "equal_relaxation_times": {"r²SCAN": -0.452, "PBEsol": -0.453, "LAK": -0.444, "HSE06": -0.472}}, "transverse_magnetoresistance_at_100_T_nm_percent": {"r²SCAN": 0.027, "PBEsol": 0.027, "LAK": 0.027, "HSE06": 0.028}}, "structure_in_r²SCAN": {"conventional_cell": {"lengths_A": [6.7517, 6.7517, 6.7517], "angles_deg": [90.0, 90.0, 90.0]}, "primitive_vectors_A": [[0.0, 3.3759, 3.3759], [3.3759, 0.0, 3.3759], [3.3759, 3.3759, 0.0]], "fractional_sites": [["Y", 0.0, 0.0, 0.0], ["Pd", 0.25, 0.25, 0.25], ["Pd", 0.75, 0.75, 0.75], ["In", 0.5, 0.5, 0.5]]}, "notes_on_the_results": {"doubts": ["In HSE06 the program warned of a possible lower state, with a gap or unpaired spins, though true metals can get that warning too. None was searched for.", "Its lattice has imaginary harmonic phonons at 295 K in PBEsol, of up to 0.87i meV. Whether the real crystal keeps this structure wasn't calculated. In PBEsol the program warned that its phonons hadn't converged with their meshes.", "The mean Hall coefficient's sign depends on the scattering: r²SCAN's for equal paths is the opposite of that for the phonons' own scattering in RPBE, and so may be wrong."]}, "run_times": ["r²SCAN relaxation of the crystal, with a search for lower electronic states, in our DFT code (4 atoms): 28 s on 32 vCPUs (Intel Xeon).", "r²SCAN Fermi sheets at 295 K, with their orbits in a magnetic field, in our DFT code (4 atoms): 375 s on 16 vCPUs (Intel Xeon).", "r²SCAN Fermi sheets at 0 K, with their orbits in a magnetic field, in our DFT code, 2 runs (4 atoms): 28 to 49 s each on 16 vCPUs (AMD EPYC, Intel Xeon).", "PBEsol Fermi sheets at 295 K, with their orbits in a magnetic field, in our DFT code (4 atoms): 144 s on 16 vCPUs (Intel Xeon).", "LAK Fermi sheets at 295 K, with their orbits in a magnetic field, in our DFT code (4 atoms): 115 s on 16 vCPUs (AMD EPYC).", "HSE06 Fermi sheets at 295 K, with their orbits in a magnetic field, in our DFT code (4 atoms): 222 s on 16 vCPUs (Intel Xeon).", "r²SCAN with spin–orbit coupling Fermi sheets at 295 K, with their orbits in a magnetic field, in our DFT code (4 atoms): 88 s on 16 vCPUs (AMD EPYC).", "r²SCAN phonons and their Hall coefficient, in our DFT code (4 atoms): 606 s on 32 vCPUs (AMD EPYC).", "PBEsol relaxation of the crystal, with a search for lower electronic states, in our DFT code (4 atoms): 48 s on 32 vCPUs (Intel Xeon).", "PBEsol phonons and their Hall coefficient, in our DFT code (4 atoms): 360 s on 32 vCPUs (AMD EPYC).", "RPBE relaxation of the crystal, with a search for lower electronic states, in our DFT code (4 atoms): 31 s on 32 vCPUs (AMD EPYC 9755).", "RPBE phonons and their Hall coefficient, in our DFT code (4 atoms): 853 s on 32 vCPUs (Intel Xeon)."]}